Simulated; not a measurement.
{"formula": "W2Mo", "space_group": "I4/mmm", "property": "electric field gradients and quadrupole couplings", "method": {"name": "r²SCAN", "program": "dft", "known_error": "In our tests on 74 crystals, 83 quadrupole couplings of various elements lay typically 10% from the measured ones, and within 25% four times in five, though small ones can be far off."}, "notes": ["The gradients are for atoms at rest. Vzz is the tensor's principal value of largest size. A coupling is the size of eQVzz/h, for the isotope's tabulated quadrupole moment Q (Stone, IAEA, INDC(NDS)-0833, 2021).", "Spin–orbit coupling is left out, which can move the gradients at and beside W. In our tests it moved some heavy elements' by next to nothing, and Bi's in Bi₂Se₃ by over half.", "We haven't compared a gradient at W with measurement, so the known error doesn't cover it."], "caution": "Some of these results are doubtful; see the notes after them.", "structure": {"cell": {"a": 3.162, "c": 9.49}, "sites": [["W", "4e", 0, 0, 0.3335], ["Mo", "2a", 0, 0, 0]], "relaxed_in": "r²SCAN", "starting_structure": "a calculated one from the Alexandria database"}, "values": {"sites": {"W": {"Vzz_1e21_V_per_m2": -1.06, "asymmetry": 0.0}, "Mo": {"Vzz_1e21_V_per_m2": 1.04, "asymmetry": 0.0, "Vzz_axis": "along c", "isotope": "95Mo", "quadrupole_coupling_size_MHz": 0.552, "highest_NQR_line_MHz": 0.166}}}, "ground_state": {"method": "r²SCAN", "program": "dft", "energy_above_hull_meV_per_atom": 2, "magnetic_order": "none"}, "notes_on_the_results": {"notes": ["By Löwdin's projections, Mo's d orbitals hold 5.31 electrons, and dxy + dx²−y² − (dxz + dyz)/2 − dz² is +0.02, with z along the axis of Vzz. These counts move charge from anions to cations, so they compare only between sites with like neighbours, and to about 0.03 electron. A positive imbalance makes Vzz more positive, but uneven p orbitals, which aren't counted, often outweigh it.", "At W, a coarser mesh of k-points may change the gradient by up to a quarter, or by 0.04 × 10²¹ V/m² where it is small."]}, "run_times": {"this_property": ["r²SCAN single point with electric field gradients (3 atoms, 21,600 k-points): 14 s on 16 vCPUs (Intel Xeon).", "r²SCAN single point with electric field gradients (3 atoms, 7,776 k-points): 29 s on 4 vCPUs (Intel Xeon).", "r²SCAN single point (3 atoms, 4,608 k-points): 19 s on 4 vCPUs (Intel Xeon).", "Together these used 6.9 vCPU-minutes."]}}